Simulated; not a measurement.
{"formula": "Sr2Pd5Ag5", "space_group": "Pmmm", "property": "electric field gradients and quadrupole couplings", "method": {"name": "r²SCAN", "program": "our DFT code", "known_error": "In our tests on 74 crystals, 83 quadrupole couplings of various elements lay typically 10% from the measured ones, and within 25% four times in five, though small ones can be far off."}, "notes": ["The gradients are for atoms at rest. Vzz is the tensor's principal value of largest size. A coupling is the size of eQVzz/h, for the isotope's tabulated quadrupole moment Q (Stone, IAEA, INDC(NDS)-0833, 2021). A site's number counts its element's sites in the structure's order."], "caution": "Some of these results are doubtful; see the notes after them.", "structure": {"cell": {"a": 4.458, "b": 5.569, "c": 9.629}, "sites": [["Sr", "1a", 0, 0, 0], ["Sr", "1g", 0, 0.5, 0.5], ["Pd", "1d", 0.5, 0, 0.5], ["Pd", "4v", 0.5, 0.2493, 0.2511], ["Ag", "1f", 0.5, 0.5, 0], ["Ag", "2q", 0, 0, 0.3334], ["Ag", "2r", 0, 0.5, 0.1727]], "relaxed_in": "r²SCAN", "starting_structure": "a calculated one from the Alexandria database"}, "values": {"sites": {"Sr1": {"Vzz_1e21_V_per_m2": 3.45, "asymmetry": 0.74, "isotope": "87Sr", "quadrupole_coupling_size_MHz": 25.4, "highest_NQR_line_MHz": 4.05}, "Sr2": {"Vzz_1e21_V_per_m2": 3.17, "asymmetry": 0.0, "isotope": "87Sr", "quadrupole_coupling_size_MHz": 23.4, "highest_NQR_line_MHz": 3.9}, "Pd1": {"Vzz_1e21_V_per_m2": -6.53, "asymmetry": 0.39, "Vzz_axis": "along c", "isotope": "105Pd", "quadrupole_coupling_size_MHz": 104, "highest_NQR_line_MHz": 30.4}, "Pd2": {"Vzz_1e21_V_per_m2": -6.9, "asymmetry": 0.48, "Vzz_axis": "at 55° to its shortest bond (to Ag)", "isotope": "105Pd", "quadrupole_coupling_size_MHz": 110, "highest_NQR_line_MHz": 31.7}, "Ag1": {"Vzz_1e21_V_per_m2": -12.1, "asymmetry": 0.38}, "Ag2": {"Vzz_1e21_V_per_m2": -11.5, "asymmetry": 0.01}, "Ag3": {"Vzz_1e21_V_per_m2": -12.0, "asymmetry": 0.4}}}, "ground_state": {"method": "r²SCAN", "program": "our DFT code", "energy_above_hull_meV_per_atom": 14, "magnetic_order": "none"}, "notes_on_the_results": {"notes": ["By Löwdin's projections, Pd1's d orbitals hold 9.48 electrons, and dxy + dx²−y² − (dxz + dyz)/2 − dz² is +0.09, with z along the axis of Vzz; Pd2's d orbitals hold 9.49 electrons, and dxy + dx²−y² − (dxz + dyz)/2 − dz² is +0.08, with z along the axis of Vzz. These counts move charge from anions to cations, so they compare only between sites with like neighbours, and to about 0.03 electron. A positive imbalance makes Vzz more positive, but uneven p orbitals, which aren't counted, often outweigh it.", "The gradient at Pd1 and Pd2 is what is left of large parts that cancel. In our repeats of gradients over 0.3 × 10²¹ V/m² that passed our other checks, our DFT code's and VASP's sizes differed by over a quarter at 3 of 36 sites of Pd and 12 of 55 of Pt.", "At Sr1, Sr2, Ag1, Ag2 and Ag3, a coarser mesh of k-points may change the gradient by up to a quarter, or by 0.04 × 10²¹ V/m² where it is small."]}, "run_times": {"this_property": ["Our DFT code, r²SCAN single point with electric field gradients, 2 runs (12 atoms): 8 s (378 k-points) and 18 s (792 k-points) on 16 vCPUs (AMD EPYC).", "Our DFT code, r²SCAN single point (12 atoms, 378 k-points): 17 s on 16 vCPUs (AMD EPYC).", "Together these used 11 vCPU-minutes."]}}